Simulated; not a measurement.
{"formula": "MgCd3Se4", "space_group": "P-43m", "property": "point defect", "of": {"defect": "N on Se's site"}, "method": {"name": "r²SCAN+rVV10 supercell at one k-point, searched from several starting structures in PBEsol, corrected for its size, and set against HSE06's band edges", "program": "VASP 6.6.1, with our DFT code for the band edges and the permittivity, and pydefect 0.10.1 for the correction", "known_error": "Twenty-four acceptors' levels were 0.26 eV from measured ones on average, and mostly too deep; formation energies were 0.5 eV off for Schottky and Frenkel pairs, nearly all in halides, and a like calculation of neutral oxygen vacancies was 0.8 eV off."}, "notes": ["Charges from +3 to −1 were calculated, in a supercell of 48 atoms whose images lie 10.5 Å apart. There, at one mean-value k-point, away from Γ, VASP relaxed 16 defect structures with PBEsol, and then, with r²SCAN+rVV10, the best at each charge that the defect held. A relaxation stops, often at its first step in the second functional, once it is predicted to gain under 4 meV more in the first or 8 meV in the second, and that gain is counted. One that runs out of steps may have up to 50 meV left. The size correction (after Kumagai and Oba) uses a static permittivity of 8.8.", "Only the nearest neighbours are listed, so longer bonds may be left out.", "The remaining notes are on the crystal's structure and ground state.", "The gap in r²SCAN+rVV10 is typically 20 to 30% too narrow, by our tests."], "caution": "Some of these results are doubtful; see the notes after them.", "structure": {"cell": {"a": 6.057}, "sites": [["Mg", "1a", 0, 0, 0], ["Cd", "3c", 0, 0.5, 0.5], ["Se", "4e", 0.2446, 0.2446, 0.2446]], "relaxed_in": "r²SCAN+rVV10", "starting_structure": "a calculated one from the Open Quantum Materials Database"}, "values": {"stable_charges": null, "transition_levels": null, "formation_energy_with_fermi_level_at_valence_band_top_eV": null, "formation_energy_with_fermi_level_in_mid_gap_eV": null}, "ground_state": {"method": "r²SCAN+rVV10", "program": "our DFT code", "energy_above_hull_meV_per_atom": 8, "magnetic_order": "none"}, "notes_on_the_results": {"notes": ["The band edges are HSE06's, by our DFT code, 2.0 eV apart. Aligned by the mean electrostatic potential, HSE06's valence-band top lies 0.28 eV below r²SCAN+rVV10's, and its conduction-band bottom 0.20 eV above r²SCAN+rVV10's, whose gap is 1.55 eV with the supercell's settings. Unless it is said below, a deep level stays put while those edges move, so its depth changes by that edge's shift.", "The defect's levels aren't settled, since at a charge of +3 the whole cell rearranged. Started from the same rearrangement, the perfect supercell gains nothing that matters in PBEsol, so the rearrangement is the defect's own, and reaches too far for this cell.", "The study goes on without counting those runs of the defect, so none of the numbers below is settled. As the Fermi level rises through the gap, the defect's charge goes from 0 to −1. (0/−1) lies 0.41 eV above the valence-band top and 1.63 eV below the conduction-band bottom: its hole traps itself on a single N (one with 3 Cd and 1 Mg neighbours). That comes from the closed shell's own orbital, counted from the band edge, which avoids the self-interaction that spreads such a carrier. This level moves with that edge, so HSE06's shift is no part of its depth. In our tests a carrier that spreads this far over its neighbours came out 0.2 to 0.3 eV too deep in a cell of the usual size. A missing state could only deepen the acceptor level.", "At a charge of −1, it has 1 Mg at 2.01 Å and 3 Cd at 2.18 Å, where Se had 1 Mg at 2.57 Å and 3 Cd at 2.64 Å. At a charge of 0 the defect has the trapped hole. 43% of its orbital is on one N, with 13% in all on two Cd and 6% on one Se nearby. The N's bond to Mg, of 2.01 Å, lengthens by 0.06 Å, and its 3 bonds to Cd, of 2.18 Å, lengthen by 0.06 Å.", "Formation energy, not settled: 2.72 eV with the Fermi level in mid-gap (3.33 eV at the valence-band top and 1.70 eV at the conduction-band bottom), under the conditions of growth that favour the defect most, with chemical potentials, counted from the elements at 0 K, of −1.03 eV for N and −1.45 eV for Se, in equilibrium with elemental Cd, N₂ gas at 1000 K and 1 bar and solid MgSe from the Materials Project. These energies put the crystal 8 meV per atom above its competing phases of other formulas, which is within the functional's error, so it is taken as level with them, which narrows the chemical potentials' range or fixes them.", "At a charge of 0 the defect can capture an electron from the conduction-band bottom, which frees 1.63 eV. Its luminescence isn't settled, since its levels aren't, so these numbers are only for information. The atoms then move, by 3.7 amu^½ Å in mass-weighted distance, and give 0.28 eV to phonons, so the emission peaks at 1.34 eV. Of that relaxation, 0.11 eV is the correction for the cell's size, mostly for the ions' polarisation beyond it. The motion and its forces are only those within the cell. By the forces that set off that motion, the phonons' mean energy is 25 meV, and so the Huang–Rhys factor is 11. That makes the band 0.20 eV wide at half its height in the cold, and 0.29 eV at 300 K. The two states' parabolas cross 1.6 eV up, which is the classical barrier to capture without light. Any error in HSE06's gap passes into these energies.", "At a charge of +3 at least one starting structure didn't settle, or rearranged the whole cell, and is left out.", "These further numbers aren't settled. Another state at a charge of +3 isn't counted, since the whole cell rearranged. If it is counted, then by r²SCAN+rVV10's own states, at +3, +2, +1, 0 and −1, without the trapped one, the uncounted state at a charge of +3 misses being stable by 0.01 eV."]}, "run_times": {"this_property": ["Our DFT code, r²SCAN single point, 2 runs (8 atoms): 5 s (54 k-points) and 8 s (256 k-points) on 4 vCPUs.", "Our DFT code, r²SCAN single point with band energies, 3 runs (8 atoms): from 3 s (54 k-points, bands at 2 k-points) to 10 s (5×5×5 k-mesh, bands at 4 k-points) on 4 vCPUs, summing to 23 s.", "Our DFT code, HSE06 single point (8 atoms, 54 k-points): 14 s on 16 vCPUs (AMD EPYC).", "Our DFT code, r²SCAN DFPT Γ-point phonons, permittivity and Born charges with their ground state (8 atoms, 5×5×5 k-mesh, further k-points of its own for the field's response): 40 s on 16 vCPUs (AMD EPYC).", "pydefect, finite-size charge corrections, 27 runs: 2 to 3 s each on 4 vCPUs (AMD EPYC), summing to 63 s.", "Its runs, timed or not, include those on the perfect crystal, and any on an element, but not those behind its hull of competing phases."]}}